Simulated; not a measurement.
{"formula": "CdInAsS", "space_group": "R3m", "property": "point defect", "of": {"defect": "O on As's site"}, "method": {"name": "HSE06 supercell at one k-point, with the atoms held where r²SCAN+rVV10 left them after a search in PBEsol, and corrected for its size", "program": "VASP 6.6.1, with our DFT code for the band gap and the permittivities, and pydefect 0.10.1 for the correction"}, "notes": ["Charges from +1 to −1 were calculated, in a supercell of 48 atoms whose images lie 11.2 Å apart. There, at one mean-value k-point, away from Γ, VASP relaxed twelve defect structures with PBEsol, and then, with r²SCAN+rVV10, the best at each charge that the defect held. A relaxation stops, often at its first step in the second functional, once it is predicted to gain under 4 meV more in the first or 8 meV in the second, and that gain is counted. One that runs out of steps may have up to 50 meV left. The size correction (after Kumagai and Oba) uses a static permittivity of 11.4 to 12.4 by axis.", "Only the nearest neighbours are listed, so longer bonds may be left out.", "A shallow level's depth isn't the hybrid's own, since the model takes its mass and permittivity from the study in r²SCAN."], "caution": "The crystal's structure or ground state is in some doubt; see the notes after the results.", "values": {"host_band_gap_eV": 0.91, "stable_charges": [1, 0], "transition_levels": [{"charges": "+1/0", "above_valence_band_eV": 0.91, "below_conduction_band_eV": 0.0, "kind": "shallow donor"}]}, "structure": {"cell": {"a": 4.232, "c": 20.628}, "sites": [["Cd", "3a", 0, 0, 0], ["In", "3a", 0, 0, 0.4981], ["As", "3a", 0, 0, 0.8733], ["S", "3a", 0, 0, 0.3753]], "relaxed_in": "r²SCAN+rVV10", "starting_structure": "a calculated one, made by putting other elements into a structure from the Materials Project or the Crystallography Open Database and relaxing it with the learned potential PET-OMat"}, "ground_state": {"method": "r²SCAN+rVV10", "program": "our DFT code", "energy_above_hull_meV_per_atom": 20, "magnetic_order": "none"}, "notes_on_the_results": {"notes": ["VASP then ran HSE06 on two of the defect's structures and on the perfect cell, with the atoms held. Those are the states that were stable in r²SCAN or might become so, and the hybrid hasn't tested any other charge. The valence-band top is the perfect cell's highest level, moved by r²SCAN's step from its k-point to the true top, and the gap of 0.9 eV is HSE06's by our DFT code.", "As the Fermi level rises through the gap, the defect's charge goes from +1 to 0. (+1/0) is shallow: no deeper state of its electron was found, and a hydrogen-like model with a calculated band mass of 0.089 free-electron masses binds it by under 0.01 eV. No negative state was found to be stable in the gap.", "Counting from the valence-band top, the study from r²SCAN+rVV10's energies, in the same gap, has (+1/0) shallow, under 0.01 eV from the conduction-band bottom by a hydrogen-like model.", "At a charge of +1, it has 3 In at 2.18 Å, where As had 3 In at 2.59 Å and 1 Cd at 2.61 Å (of which 1 Cd is now 3.78 Å away), and lies 0.6 Å off the site.", "At a charge of −1 the extra electrons spread widely from each of the search's usual starting structures that settled in PBEsol, whose conduction band lies too low. So four distorted starting structures were relaxed again at a k-point where that band lies 0.61 eV higher. The lowest structure that kept those electrons localised was relaxed in r²SCAN+rVV10 at the usual k-point, and kept them there too.", "The remaining notes are on the crystal's structure and ground state.", "At its size, the gap in r²SCAN+rVV10 is typically 20 to 40% too narrow, by our tests, and can be under half the real one."], "on_the_method": {"known_error": "Twenty donors' levels were 0.13 eV from measured ones on average, but the eight deeper than 0.1 eV were 0.3 off and the worst 1.2."}}, "run_times": {"this_property": ["Our DFT code, r²SCAN single point, 2 runs (4 atoms): 3 s (108 k-points) and 4 s (392 k-points) on 4 vCPUs.", "Our DFT code, r²SCAN single point with band energies, 4 runs (4 atoms, 242 k-points): from 5 s (bands at 19 k-points) to 9 s (bands at 150 k-points) on 4 vCPUs (Intel Xeon), summing to 28 s.", "Our DFT code, HSE06 single point with band energies (4 atoms, 196 k-points, bands at 1 k-point): 35 s on 16 vCPUs (AMD EPYC).", "Our DFT code, r²SCAN single point with band energies (4 atoms, 196 k-points, bands at 4 k-points): 7 s on 4 vCPUs (AMD EPYC).", "Our DFT code, r²SCAN DFPT Γ-point phonons, permittivity and Born charges with their ground state (4 atoms, 392 k-points, further k-points of its own for the field's response): 40 s on 16 vCPUs (AMD EPYC).", "pydefect, finite-size charge corrections, 12 runs: 2 to 3 s each on 4 vCPUs (AMD EPYC), summing to 25 s.", "Its runs, timed or not, include those on the perfect crystal, and the semilocal search for the defect's structures."]}}